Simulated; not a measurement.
{"formula": "Fe3Cr2V(PO4)6", "space_group": "P1", "property": "refractive index and optical absorption", "method": {"name": "r²SCAN+U by independent particles, moved to HSE06's gap, without excitons, local fields, phonons or spin–orbit coupling", "program": "dft", "known_error": "We have no test on magnets, and in our tests on 54 other crystals with direct gaps over 1.2 eV, it missed the refractive index measured below the gap by 3% on average."}, "notes": ["HSE06 can hold up moments and open a false gap in a compound that is really a metal, as many with one d electron or a mixed valence are.", "The onsets share the error of HSE06's gap. In our tests on 44 magnetic insulators of 3d metals, HSE06 missed the measured gap, mostly an edge of absorption, by 0.7 eV on average, and was usually too wide.", "Coordinates of k are in the reciprocal axes of the conventional cell.", "The remaining notes are on the crystal's structure and ground state.", "In our tests on oxides, the gap in r²SCAN with a U missed measured ones by 0.5 eV on average, and was about as often too wide as too narrow.", "r²SCAN+U can choose the wrong magnetic order, or give one to a crystal that really has none.", "With a U, an order of the d orbitals can distort a crystal far more than it really does."], "caution": "Some of these results are doubtful; see the notes after them.", "values": {"refractive_index_at_long_wavelengths": 1.83, "electronic_permittivity": 3.36, "refractive_index_at_589_nm": 1.89, "refractive_index_at_589_nm_by_polarisation": {"at 58° from c": 1.87, "at 53° from b": 1.88, "at 35° from c": 1.93}, "birefringence_at_long_wavelengths": 0.05, "birefringence_at_589_nm": 0.063, "abbe_number": null, "onset_of_direct_absorption_at_1_per_μm_eV": 2.49, "onset_above_band_gap_eV": 0.03, "onset_of_direct_absorption_at_10_per_μm_eV": 4.44, "direct_absorption_at_589_nm_per_μm": 0, "efficiency_of_an_ideal_solar_cell_0.5_μm_thick_by_direct_absorption_percent": 8.6}, "structure": {"cell": {"a": 8.287, "b": 8.296, "c": 8.31, "alpha": 61.94, "beta": 62.08, "gamma": 62.04}, "sites": [["Fe", "1a", 0, 0, 0], ["Fe", "1a", 0.2074, 0.2087, 0.2071], ["Fe", "1a", 0.5009, 0.5008, 0.4999], ["Cr", "1a", 0.3533, 0.3544, 0.3531], ["Cr", "1a", 0.8538, 0.8542, 0.8552], ["V", "1a", 0.7093, 0.7133, 0.7129], ["P", "1a", 0.1046, 0.402, 0.8027], ["P", "1a", 0.3046, 0.9029, 0.6038], ["P", "1a", 0.4023, 0.805, 0.1058], ["P", "1a", 0.604, 0.3058, 0.9025], ["P", "1a", 0.8036, 0.105, 0.4015], ["P", "1a", 0.9026, 0.6041, 0.3048], ["O", "1a", 0.0279, 0.2484, 0.846], ["O", "1a", 0.1003, 0.917, 0.7577], ["O", "1a", 0.108, 0.4501, 0.2891], ["O", "1a", 0.1789, 0.3578, 0.9585], ["O", "1a", 0.2481, 0.85, 0.0288], ["O", "1a", 0.2578, 0.4169, 0.5991], ["O", "1a", 0.2919, 0.1072, 0.45], ["O", "1a", 0.3467, 0.748, 0.5296], ["O", "1a", 0.3592, 0.9596, 0.1808], ["O", "1a", 0.4159, 0.6004, 0.2584], ["O", "1a", 0.4502, 0.2913, 0.1068], ["O", "1a", 0.4598, 0.8575, 0.6802], ["O", "1a", 0.5288, 0.3484, 0.7479], ["O", "1a", 0.5995, 0.2582, 0.4164], ["O", "1a", 0.6072, 0.7916, 0.9527], ["O", "1a", 0.6771, 0.4624, 0.8593], ["O", "1a", 0.7485, 0.5289, 0.3447], ["O", "1a", 0.7579, 0.101, 0.9165], ["O", "1a", 0.7892, 0.9502, 0.6066], ["O", "1a", 0.8476, 0.0298, 0.2471], ["O", "1a", 0.8577, 0.6776, 0.4598], ["O", "1a", 0.9174, 0.7582, 0.0994], ["O", "1a", 0.9501, 0.6069, 0.7901], ["O", "1a", 0.9595, 0.1779, 0.3603]], "relaxed_in": "r²SCAN+U (U = 2.5 eV on Fe, 1 eV on Cr and 1 eV on V)", "starting_structure": "a calculated one from the Materials Project"}, "ground_state": {"method": "r²SCAN+U", "program": "dft", "energy_above_hull_meV_per_atom": 46, "magnetic_order": "ferrimagnetic"}, "notes_on_the_results": {"notes": ["Every transition is moved up by 1.34 eV, which makes the least direct gap 2.46 eV, as in HSE06. That is also its band gap, to within 0.02 eV.", "The transition across r²SCAN+U's least direct gap, at the zone-boundary point k = (0.5, 0, 0.5), is forbidden or nearly so: its Kane energy 2|p|²/m is under 0.01 eV. No transition at that point up to 3.0 eV higher has a mean Kane energy of 1 eV.", "Some polarisation reaches 1 per μm at 2.47 eV, and at 2.73 eV all of them do, a spread of 0.26 eV. The first polarisation lies at 22° from a and the last at 22° from a, 43° apart. In between, the strongest absorption falls back to 0.53 per μm, at 2.68 eV.", "Up to 9 eV, the mean ε₂, smoothed by 0.1 eV, has peaks of 0.42 at 3.0 eV, 2.5 at 4.8 eV and 2.6 at 6.1 eV.", "The mean index rises by 0.0590 from 656 to 486 nm, for an Abbe number of 15.2, which doesn't count, since the crystal absorbs at or near those wavelengths.", "Sunlight (AM1.5G) offers 6.8 mA/cm² above the band gap of 2.45 eV, of which a film 500 nm thick on a mirror, with no reflection at its front, absorbs 4.4. With only the radiative loss of a perfect absorber with that gap, a film's efficiency would be 8.6%. That is as uncertain as the absorption near the edge.", "The shift exceeds the gap that it corrects, so the strength of the absorption near the edge is uncertain. Where that absorption is strong, the index is uncertain too, even at long wavelengths. In a magnet one shift for all transitions is crude, and those within an ion's own shell, which colour many such crystals, are missing.", "The remaining notes are on the crystal's structure and ground state.", "The crystal's structure is within 0.1 Å of space group R3.", "The crystal's relaxation began in space group R3 with 36 atoms in the primitive cell, and didn't keep that symmetry."]}, "run_times": {"this_property": ["HSE06 single point with band energies (36 atoms, 3×3×3 k-mesh, bands at 8 k-points, spin-polarised): 5.6 min on 16 vCPUs (AMD EPYC).", "r²SCAN+U single point with independent-particle optics (36 atoms, 5×5×5 k-mesh, 259 bands, k·p interpolation between the k-points, spin-polarised): 8.9 min on 16 vCPUs (Intel Xeon).", "r²SCAN+U single point with independent-particle optics (36 atoms, 5×5×5 k-mesh, 1 k-point for the optics, 75 empty bands, spin-polarised): 5.4 min on 16 vCPUs (AMD EPYC).", "Together these used 5.3 vCPU-hours."]}}